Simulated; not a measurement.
{"formula": "K7BaLu2B15O30", "space_group": "R32", "property": "band gap", "method": {"name": "HSE06, without phonons or spin–orbit coupling, but for the values that name the coupling", "program": "dft"}, "notes": ["The change that spin–orbit coupling makes to the gap is from HSE06 made self-consistent with it.", "Coordinates of k are in the reciprocal axes of the conventional cell."], "values": {"band_gap_eV": 6.16, "gap_type": "indirect, but nearly direct", "valence_top_at": "zone-boundary point k = (0.5, 0, 0.5)", "conduction_bottom_at": "Γ", "least_direct_gap_eV": 6.18, "least_direct_gap_at": "Γ", "band_gap_with_spin_orbit_eV": 6.14, "gap_type_with_spin_orbit": "direct", "valence_top_with_spin_orbit_at": "Γ", "least_direct_gap_with_spin_orbit_eV": 6.14}, "structure": {"cell": {"a": 12.936, "c": 15.73}, "sites": [["K", "3a", 0, 0, 0], ["K", "9d", 0.4892, 0, 0], ["K", "9e", 0.4649, 0, 0.5], ["Ba", "3b", 0, 0, 0.5], ["Lu", "6c", 0, 0, 0.2695], ["B", "9d", 0.7494, 0, 0], ["B", "18f", 0.0797, 0.544, 0.2869], ["B", "18f", 0.0998, 0.8713, 0.1312], ["O", "18f", 0.0047, 0.8179, 0.0761], ["O", "18f", 0.0086, 0.4756, 0.2183], ["O", "18f", 0.0356, 0.5964, 0.3408], ["O", "18f", 0.0364, 0.1448, 0.6318], ["O", "18f", 0.0634, 0.1652, 0.1976]], "relaxed_in": "r²SCAN", "starting_structure": "a measured one from the Crystallography Open Database"}, "ground_state": {"method": "r²SCAN", "program": "dft", "energy_above_hull_meV_per_atom": 4, "band_gap_eV": 4.91, "magnetic_order": "none"}, "notes_on_the_results": {"on_the_method": {"known_error": "In our tests on 19 crystals other than halides to which it gave over 6 eV, HSE06 missed the measured gap, mostly an edge of absorption, by 0.65 eV on average, and was usually too narrow."}}, "run_times": {"this_property": ["HSE06 single point with band energies (55 atoms, 2×2×2 k-mesh, bands at 1 k-point): 38 s on 16 vCPUs (AMD EPYC).", "r²SCAN+SOC single point with band energies (55 atoms, 3×3×3 k-mesh, with a search for the band edges over many further k-points): 60 s on 16 vCPUs (AMD EPYC).", "HSE06+SOC single point with band energies (55 atoms, 2×2×2 k-mesh, bands at 1 k-point): 2.9 min on 32 vCPUs (AMD EPYC).", "Together these used 2.0 vCPU-hours."]}}